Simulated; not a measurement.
{"formula": "LiZnBr3", "space_group": "P2_1/m", "property": "refractive index and optical absorption", "method": {"name": "r²SCAN+rVV10 by independent particles, moved to HSE06's gap, without excitons, local fields, phonons or spin–orbit coupling", "program": "dft", "known_error": "In our tests on 54 crystals with direct gaps over 1.2 eV, it missed the refractive index measured below the gap by 3% on average, while Abbe numbers were about a quarter too high, and absorption near the edge was often only half the measured."}, "notes": ["Local fields would lower the index and the absorption most for light polarised perpendicular to its layers. In our tests on four layered semiconductors, that index less the one within the layers was 0.2 to 0.6 too high, so a large birefringence may be half the real one, and a small one many times too small or of the wrong sign.", "The onsets rest on HSE06's gap, which is too narrow in such halides, and leave out excitons, which lower a real edge and so take back part of that error. In our tests on five, that gap lay from 1.5 eV under the measured edge of absorption to 0.3 above it.", "The remaining notes are on the crystal's structure and ground state.", "The gap of a halide in r²SCAN+rVV10 is typically 25 to 35% too narrow, by our tests."], "caution": "Some of these results are doubtful; see the notes after them.", "structure": {"cell": {"a": 7.492, "b": 3.859, "c": 9.375, "beta": 100.45}, "sites": [["Li", "2e", 0.1792, 0.25, 0.1355], ["Zn", "2e", 0.301, 0.25, 0.6964], ["Br", "2e", 0.0708, 0.25, 0.8475], ["Br", "2e", 0.5911, 0.25, 0.8482], ["Br", "2e", 0.7449, 0.25, 0.4639]], "relaxed_in": "r²SCAN+rVV10", "starting_structure": "a calculated one from the Alexandria database"}, "values": {"refractive_index_at_long_wavelengths": 1.82, "electronic_permittivity": 3.32, "refractive_index_at_589_nm": 1.86, "refractive_index_at_589_nm_by_polarisation": {"along c": 1.85, "along b": 1.86, "perpendicular to the bc plane": 1.87}, "birefringence_at_long_wavelengths": 0.019, "birefringence_at_589_nm": 0.021, "abbe_number": 32, "onset_of_direct_absorption_at_1_per_μm_eV": 4.81, "onset_above_band_gap_eV": 0.07, "onset_of_direct_absorption_at_10_per_μm_eV": 5.48, "direct_absorption_at_589_nm_per_μm": 0, "efficiency_of_an_ideal_solar_cell_0.5_μm_thick_by_direct_absorption_percent": 0.0}, "ground_state": {"method": "r²SCAN+rVV10", "program": "dft", "energy_above_hull_meV_per_atom": 29, "magnetic_order": "none"}, "notes_on_the_results": {"notes": ["Every transition is moved up by 0.73 eV, which makes the least direct gap 4.74 eV, as in HSE06. That is also its band gap.", "The transition across r²SCAN+rVV10's least direct gap, at Γ, is allowed: its Kane energy 2|p|²/m is 2.47 eV, as a mean over polarisations.", "Some polarisation reaches 1 per μm at 4.75 eV, and at 4.99 eV all of them do, a spread of 0.24 eV. The first polarisation lies at 28° from c and the last along b, 90° apart.", "Up to 12 eV, the mean ε₂, smoothed by 0.1 eV, has peaks of 5.8 at 8.8 eV and 4.7 at 11.3 eV.", "Spin–orbit coupling, which is left out, narrows the least direct gap by 0.12 eV, and may move the onsets by as much."]}, "run_times": {"this_property": ["HSE06 single point with band energies (10 atoms, 30 k-points, bands at 8 k-points): 16 s on 16 vCPUs (Intel Xeon).", "r²SCAN+rVV10 single point with independent-particle optics (10 atoms, 60 k-points, 30-point k-mesh for the optics, 85 bands, k·p interpolation between the k-points): 64 s on 4 vCPUs (Intel Xeon).", "r²SCAN+rVV10 single point with independent-particle optics (10 atoms, 60 k-points, 1 k-point for the optics, 25 empty bands): 34 s on 4 vCPUs (Intel Xeon).", "Together these used 11 vCPU-minutes."]}}